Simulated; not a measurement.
{"formula": "CoPd2Pt6", "space_group": "P-6m2", "property": "altermagnetism and spin splitting", "method": {"name": "r²SCAN", "program": "dft", "known_error": "Its classing of a given order agreed with a second analysis for all 137 antiferromagnets in our tests, so it is as sure as the calculated order and structure."}, "notes": ["The values leave out spin–orbit coupling.", "The remaining notes are on the crystal's structure and ground state.", "r²SCAN puts the magnetic metals Cr, Fe and Co too low in energy beside many of their compounds, so one that has been made can seem unstable, most of all where that element is among its competing phases.", "r²SCAN can give a metal moments that are too large, or that the real one lacks, and can choose the wrong order."], "values": {"is_altermagnet": false, "largest_spin_moment_within_a_sphere_μB": 2.3}, "structure": {"cell": {"a": 2.725, "c": 21.004}, "sites": [["Co", "1a", 0, 0, 0], ["Pd", "2h", "1/3", "2/3", 0.3266], ["Pt", "2g", 0, 0, 0.2142], ["Pt", "2g", 0, 0, 0.4378], ["Pt", "2h", "1/3", "2/3", 0.0988]], "relaxed_in": "r²SCAN", "starting_structure": "a calculated one from the Alexandria database"}, "ground_state": {"method": "r²SCAN", "program": "dft", "energy_above_hull_meV_per_atom": 73, "magnetic_order": "antiferromagnetic"}, "notes_on_the_results": {"notes": ["In the calculated order, spins are parallel out to 20.57 Å, and opposed in all of the Co–Co pairs at 21.00 Å and in all at 21.18 Å. The real crystal's pattern can be another.", "It isn't an altermagnet, since a translation takes one spin's atoms to the other's, which makes the two spins' bands the same at every k-point. None of the orders that were searched is one."]}}